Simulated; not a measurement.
{"material": "amorphous Y₀.₉Ge₀.₁O₁.₅₅ on GaN", "family": "amorphous insulators on GaN and silicon carbide", "design": {"channel": "GaN", "host": "Y", "guest": "Ge", "share": 0.1, "nitrogen": 0}, "what": "one cell of amorphous Y₀.₉Ge₀.₁O₁.₅₅", "formula": "Y36Ge4O62", "method": "Quenched from the melt with the learned potential PET-MAD, which also gave the vibrations, and relaxed with its cell in r²SCAN (our DFT code). The gap with vibrations is from one snapshot, so its difference from the gap at rest is noisy. A gap is at Γ. It passes over one filled level for every 20 anions, and up to as many empty ones that are spread over fewer than ten atoms. The optical permittivity is from r²SCAN in VASP.", "check_against_measurements": {"summary": "Barriers for holes were compared with 18 photoemission values from three groups, mostly of simple oxides on GaN. A change of insulator within one group's values was 0.63 eV off, against 1.03 eV for predicting no change, but among the metal oxides alone it was hardly better than predicting no change. Barriers for electrons failed the same check (1.6 eV off, no better than no change), and oxynitrides, the interface's own dipole and the other properties are unchecked.", "properties": {"barrier for holes": {"bar": "missed, with an error in a change of 0.63 eV, where 0.5 was allowed and predicting no change gives 1.03", "least_change_taken_as_resolved": "0.65 eV"}}, "failed": {"barrier for electrons": "an error in a change of 1.63 eV, against a bar of 0.50 and 1.60 for predicting no change"}}, "known_limit": "Against 12 measured cases on GaN and SiC, ten of this method's conduction edges were within about 0.8 eV, as often high as low. MgO's was about 3 eV too low, and that of an oxide of Al and Ti 1.5 eV too high. So a change in the barrier for electrons between insulators was no better than predicting none.", "caveats": ["By our own rule, a cell is partly crystallised if its cations' strongest Bragg peak is over half a perfect crystal's. Glassy ones have 0.15 to 0.4 of it, and some lie between.", "The hybrid's gaps of these glasses can miss those of real films by about 2 eV either way. Silica's is 9.9 eV against a measured 8.9 (Afanas'ev and Stesmans, 2000), and MgO's barriers on GaN are 2.3 eV for holes and 0.1 for electrons, against a measured 1.2 and 2.8 (Supardan and colleagues, 2019)."], "quench_ps": 13.8, "partly_crystallised": false, "density_g_cm3": 4.851, "optical_permittivity_zz": 3.653, "gap_ev": {"r2scan": 3.909, "hse06": 4.908, "dielectric_dependent_pbe0": 5.854, "dielectric_dependent_pbe0_with_vibrations": 5.647}, "cations": {"Ge": {"anions_around": 4.25, "median_bond_angstrom": 1.776}, "Y": {"anions_around": 6.417, "median_bond_angstrom": 2.299}}, "largest_force_left_ev_angstrom": 0.041, "structure_from_learned_potential": {"lattice_angstrom": [[11.611, 0.0, 0.0], [0.0, 11.611, 0.0], [0.0, 0.0, 11.611]], "sites_fractional": [["O", 0.0841, 0.3183, 0.2803], ["Y", 0.5452, 0.1505, 0.9515], ["Y", 0.0341, 0.3808, 0.7391], ["O", 0.5822, 0.1821, 0.7685], ["Y", 0.7735, 0.9487, 0.0288], ["O", 0.3627, 0.0555, 0.7718], ["O", 0.8653, 0.9552, 0.6913], ["Y", 0.9925, 0.9451, 0.8336], ["O", 0.6122, 0.6767, 0.6258], ["O", 0.7124, 0.7347, 0.1708], ["Y", 0.8409, 0.6017, 0.3069], ["O", 0.4161, 0.547, 0.4025], ["O", 0.8436, 0.7014, 0.6695], ["O", 0.6508, 0.9879, 0.8833], ["Y", 0.0058, 0.211, 0.9517], ["Y", 0.3802, 0.9095, 0.1602], ["O", 0.1017, 0.0402, 0.9569], ["O", 0.2657, 0.5675, 0.0063], ["Y", 0.1686, 0.9741, 0.4442], ["O", 0.9195, 0.2597, 0.1162], ["O", 0.224, 0.8186, 0.0489], ["Y", 0.508, 0.6982, 0.4686], ["O", 0.3738, 0.6613, 0.5988], ["Y", 0.7365, 0.3442, 0.1123], ["O", 0.331, 0.7379, 0.8344], ["O", 0.0546, 0.789, 0.7507], ["O", 0.7479, 0.1395, 0.6059], ["O", 0.4717, 0.7858, 0.2918], ["O", 0.0412, 0.5559, 0.2787], ["O", 0.6611, 0.166, 0.0915], ["Y", 0.2001, 0.6856, 0.6728], ["Y", 0.4645, 0.8946, 0.8556], ["Y", 0.9391, 0.649, 0.8243], ["O", 0.6084, 0.943, 0.1744], ["O", 0.3273, 0.0752, 0.5016], ["O", 0.164, 0.5585, 0.4998], ["O", 0.3616, 0.4677, 0.7388], ["Y", 0.6079, 0.1186, 0.2636], ["O", 0.9402, 0.7516, 0.3885], ["Y", 0.0404, 0.4154, 0.435], ["Y", 0.1078, 0.9477, 0.1412], ["O", 0.346, 0.3167, 0.3735], ["O", 0.0929, 0.5577, 0.7558], ["O", 0.778, 0.0965, 0.3379], ["O", 0.4085, 0.2776, 0.9182], ["Y", 0.7234, 0.2665, 0.4744], ["Ge", 0.4072, 0.1889, 0.4309], ["O", 0.8503, 0.4688, 0.7378], ["Y", 0.2593, 0.4008, 0.9156], ["Y", 0.7108, 0.8268, 0.7409], ["Y", 0.5087, 0.3461, 0.7293], ["O", 0.8501, 0.4795, 0.1698], ["Y", 0.4795, 0.6287, 0.7498], ["Y", 0.9478, 0.1731, 0.2828], ["O", 0.7893, 0.569, 0.9401], ["Y", 0.5435, 0.464, 0.299], ["O", 0.4442, 0.751, 0.0441], ["O", 0.1746, 0.2511, 0.8218], ["Y", 0.7661, 0.1388, 0.7913], ["Y", 0.1309, 0.6933, 0.3661], ["O", 0.6546, 0.3106, 0.2926], ["O", 0.8726, 0.0689, 0.9331], ["O", 0.4325, 0.0103, 0.9993], ["O", 0.5459, 0.9028, 0.6801], ["Y", 0.2743, 0.1195, 0.9466], ["Y", 0.6273, 0.64, 0.024], ["O", 0.5922, 0.484, 0.118], ["O", 0.5552, 0.1552, 0.4579], ["Ge", 0.6154, 0.8157, 0.2582], ["O", 0.591, 0.7421, 0.8637], ["Y", 0.9385, 0.1158, 0.5846], ["Y", 0.2394, 0.2117, 0.2289], ["Y", 0.237, 0.1713, 0.6615], ["Ge", 0.7498, 0.4531, 0.8512], ["Y", 0.5107, 0.0729, 0.6327], ["Y", 0.7427, 0.5485, 0.5818], ["O", 0.9199, 0.2551, 0.4548], ["O", 0.6058, 0.4917, 0.817], ["O", 0.6787, 0.8377, 0.393], ["O", 0.9418, 0.2111, 0.7587], ["Y", 0.3167, 0.4544, 0.5336], ["O", 0.0347, 0.4056, 0.9354], ["O", 0.2594, 0.0523, 0.1256], ["Y", 0.8446, 0.916, 0.3359], ["O", 0.1441, 0.8004, 0.5259], ["O", 0.1422, 0.3302, 0.5837], ["O", 0.968, 0.9772, 0.4566], ["O", 0.7434, 0.3146, 0.911], ["Ge", 0.3069, 0.7086, 0.987], ["O", 0.6565, 0.5851, 0.3894], ["O", 0.8723, 0.4955, 0.4596], ["O", 0.2051, 0.8562, 0.288], ["O", 0.9158, 0.9591, 0.1685], ["Y", 0.9625, 0.8222, 0.5786], ["O", 0.4126, 0.1188, 0.2851], ["O", 0.197, 0.279, 0.0585], ["Y", 0.0263, 0.4281, 0.133], ["O", 0.1092, 0.0417, 0.6272], ["O", 0.4006, 0.2638, 0.5915], ["O", 0.111, 0.0821, 0.2939], ["O", 0.861, 0.8218, 0.9079], ["O", 0.6346, 0.3922, 0.5861]]}, "structure_after_r2scan": {"lattice_angstrom": [[11.468, -0.221, 0.301], [-0.221, 11.517, 0.031], [0.301, 0.031, 11.632]], "sites_fractional": [["O", 0.1023, 0.3364, 0.2642], ["Y", 0.566, 0.1597, 0.9472], ["Y", 0.0348, 0.3852, 0.7398], ["O", 0.588, 0.1671, 0.7514], ["Y", 0.7719, 0.954, 0.0351], ["O", 0.3542, 0.0484, 0.7778], ["O", 0.8509, 0.9481, 0.7038], ["Y", 0.0179, 0.9798, 0.8004], ["O", 0.6127, 0.6802, 0.633], ["O", 0.7278, 0.7538, 0.1853], ["Y", 0.8443, 0.5991, 0.3076], ["O", 0.4195, 0.5516, 0.4034], ["O", 0.8421, 0.6937, 0.6918], ["O", 0.6526, 0.9842, 0.8923], ["Y", 0.0166, 0.208, 0.955], ["Y", 0.3779, 0.9392, 0.1847], ["O", 0.1147, 0.0317, 0.9489], ["O", 0.2343, 0.5605, 0.0219], ["Y", 0.1742, 0.9756, 0.4428], ["O", 0.9289, 0.2706, 0.1142], ["O", 0.0844, 0.747, 0.9905], ["Y", 0.5171, 0.7, 0.4729], ["O", 0.3738, 0.6542, 0.6041], ["Y", 0.751, 0.3538, 0.1062], ["O", 0.3073, 0.7247, 0.8351], ["O", 0.0518, 0.8049, 0.7477], ["O", 0.7862, 0.1601, 0.5967], ["O", 0.4653, 0.7812, 0.2877], ["O", 0.043, 0.5612, 0.2821], ["O", 0.6734, 0.1677, 0.092], ["Y", 0.1962, 0.6934, 0.667], ["Y", 0.4468, 0.8891, 0.8837], ["Y", 0.9522, 0.67, 0.8522], ["O", 0.602, 0.9473, 0.1724], ["O", 0.3378, 0.0643, 0.5138], ["O", 0.1651, 0.5565, 0.5014], ["O", 0.3657, 0.4596, 0.7416], ["Y", 0.6199, 0.1224, 0.2662], ["O", 0.933, 0.7475, 0.3985], ["Y", 0.0423, 0.418, 0.4241], ["Y", 0.1097, 0.9148, 0.1057], ["O", 0.3769, 0.3155, 0.3667], ["O", 0.0875, 0.5671, 0.7589], ["O", 0.7887, 0.0924, 0.3252], ["O", 0.4247, 0.2803, 0.912], ["Y", 0.7368, 0.279, 0.4675], ["Ge", 0.4171, 0.1856, 0.4385], ["O", 0.8478, 0.4302, 0.7126], ["Y", 0.2686, 0.4004, 0.9134], ["Y", 0.7057, 0.8173, 0.7679], ["Y", 0.5122, 0.3356, 0.7197], ["O", 0.865, 0.5025, 0.1502], ["Y", 0.4737, 0.6271, 0.7584], ["Y", 0.965, 0.1681, 0.2673], ["O", 0.8042, 0.5394, 0.9273], ["Y", 0.5493, 0.462, 0.305], ["O", 0.3053, 0.8217, 0.0423], ["O", 0.1883, 0.2506, 0.8247], ["Y", 0.7776, 0.1209, 0.7757], ["Y", 0.1331, 0.6961, 0.3677], ["O", 0.669, 0.3152, 0.2877], ["O", 0.8836, 0.0613, 0.9282], ["O", 0.4367, 0.0284, 0.0125], ["O", 0.5318, 0.8846, 0.7089], ["Y", 0.2851, 0.1271, 0.9539], ["Y", 0.6807, 0.6465, 0.0264], ["O", 0.6102, 0.4953, 0.1258], ["O", 0.5641, 0.1523, 0.4638], ["Ge", 0.6113, 0.8234, 0.2609], ["O", 0.5625, 0.7284, 0.9024], ["Y", 0.9691, 0.1441, 0.5604], ["Y", 0.2515, 0.2233, 0.2351], ["Y", 0.2367, 0.1705, 0.6653], ["Ge", 0.7513, 0.435, 0.8334], ["Y", 0.4968, 0.0472, 0.6392], ["Y", 0.7413, 0.5486, 0.5888], ["O", 0.9267, 0.2611, 0.4237], ["O", 0.6178, 0.4877, 0.7907], ["O", 0.6612, 0.8555, 0.3978], ["O", 0.9662, 0.1925, 0.7582], ["Y", 0.3217, 0.4608, 0.5363], ["O", 0.0447, 0.3988, 0.9287], ["O", 0.2381, 0.0554, 0.1369], ["Y", 0.8478, 0.9127, 0.3389], ["O", 0.1395, 0.8004, 0.5233], ["O", 0.1247, 0.3117, 0.5788], ["O", 0.9665, 0.9769, 0.4606], ["O", 0.7318, 0.3007, 0.9045], ["Ge", 0.2313, 0.7041, 0.9736], ["O", 0.6604, 0.5929, 0.3933], ["O", 0.8616, 0.4804, 0.454], ["O", 0.1993, 0.8617, 0.2793], ["O", 0.9378, 0.9669, 0.1729], ["Y", 0.9525, 0.8224, 0.5849], ["O", 0.4151, 0.104, 0.2936], ["O", 0.2082, 0.2791, 0.0563], ["Y", 0.0465, 0.4453, 0.1224], ["O", 0.1099, 0.0325, 0.631], ["O", 0.3931, 0.2667, 0.5857], ["O", 0.1302, 0.1258, 0.3515], ["O", 0.8087, 0.7895, 0.9356], ["O", 0.6226, 0.3958, 0.5666]]}, "run_times": ["r²SCAN and HSE06 on the channel's crystal in our DFT code (4 atoms): 11 s on 16 vCPUs (Intel Xeon).", "melt, quench and vibrations of the glass with PET-MAD, 6 runs (102 atoms): 1,871 to 2,414 s each on 4 vCPUs (AMD EPYC).", "r²SCAN relaxation of the glass in our DFT code, 6 runs (102 atoms): 98 to 624 s each on 16 vCPUs (AMD EPYC, Intel Xeon).", "levels of the glass in our DFT code, once with HSE06 and twice with dielectric-dependent PBE0, 6 runs (102 atoms): 243 to 531 s each on 16 vCPUs (AMD EPYC, Intel Xeon).", "melt and quench of the insulator on the channel with PET-MAD, 10 runs (279 atoms): 704 to 1,268 s each on 16 vCPUs (AMD EPYC, Intel Xeon).", "r²SCAN relaxation of the stack in our DFT code, 10 runs (369 atoms): 360 to 1,029 s each on 16 vCPUs (Intel Xeon)."]}